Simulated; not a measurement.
{"formula": "Y6Au5Ga", "space_group": "Immm", "property": "orbital make-up of the electronic states", "method": {"name": "r²SCAN, with Löwdin's projections of the states", "program": "our DFT code", "known_error": "In our tests on 61 crystals, our DFT code and VASP agreed within 0.05 eV on a centre and 1 point on a share nine times in ten, but another choice of orbitals often changes a share by 10 to 60% of itself, and typically moves a centre by 0.1 eV, or by 0.3 for an early metal's d and 0.7 for a metal's p."}, "notes": ["Our DFT code projects the states on free atoms' orbitals, made orthogonal by Löwdin's method, and our own script averages over energy, so counts and shares are approximate.", "A shell's centre is the mean energy of the middle 80% of its filled states, over all its element's atoms, and its marks are the means around their 10% and 90% points. Its count includes its share of the bonds, so a formally empty shell has one too.", "Energies are from the Fermi level, and states are counted down to −12 eV, or −17 for Y 4d, Ga 4s and Ga 4p. A shell may have gaps between its marks, so its centre is a mean and needn't be a level. Weight in a distant band can pull a mark far out, and the centre too.", "Densities of states are of both spins, and are converged to about 5%, except beside narrow peaks and in dips. Those at the Fermi level are averaged over about 0.1 eV, so beside a steep edge they take in its tail.", "The rest of the states lies in shells that aren't named, such as most elements' outer s, or in no orbital, as between the atoms. Most metals' empty p shells aren't projected on, so their neighbours' counts and shares take in part of that weight.", "The d shell of Y is wide enough to take in part of the neighbours' states, so its weight in the filled states and at the Fermi level can be too high.", "These states are calculated without spin–orbit coupling, which would split Au 5d."], "structure": {"cell": {"a": 5.062, "b": 7.207, "c": 15.183}, "sites": [["Y", "4g", 0, 0.2474, 0], ["Y", "8l", 0, 0.2509, 0.3326], ["Au", "2b", 0, 0.5, 0.5], ["Au", "4i", 0, 0, 0.1667], ["Au", "4j", 0.5, 0, 0.3391], ["Ga", "2c", 0.5, 0.5, 0]], "relaxed_in": "r²SCAN", "starting_structure": "a calculated one from the Alexandria database"}, "values": {"filled_shells": {"Y 4d": {"electrons_per_atom": 2.1, "centre_eV": -2.61, "lower_mark_eV": -5.7, "upper_mark_eV": -0.4}, "Au 5d": {"electrons_per_atom": 9.6, "centre_eV": -5.06, "lower_mark_eV": -5.6, "upper_mark_eV": -4.2}, "Ga 4s": {"electrons_per_atom": 1.3, "centre_eV": -6.33, "lower_mark_eV": -7.6, "upper_mark_eV": -3.4}, "Ga 4p": {"electrons_per_atom": 2.6, "centre_eV": -1.95, "lower_mark_eV": -5.1, "upper_mark_eV": -0.4}}, "states_at_the_fermi_level_per_eV_per_atom": 0.51, "mean_states_per_eV_per_atom_in_ranges_from_the_fermi_level": {"−1.5 to 0 eV": 0.55, "−0.3 to 0 eV": 0.52, "0 to 0.3 eV": 0.59, "0 to 1.5 eV": 0.83}, "shares_at_the_fermi_level_percent": {"Y 4d": 59, "Ga 4p": 9, "Au 5d": 6, "Ga 4s": 1, "the rest": 25}, "states_at_the_fermi_level_per_eV_per_atom_of_its_element": {"Y 4d": 0.6, "Au 5d": 0.075, "Ga 4s": 0.033, "Ga 4p": 0.58}}, "ground_state": {"method": "r²SCAN", "program": "our DFT code", "energy_above_hull_meV_per_atom": 54, "magnetic_order": "none"}, "notes_on_the_results": {"notes": ["Within 1.5 eV of the Fermi level the density of states, per eV and atom and averaged over about 0.1 eV, is highest (1.30) at the upper end of that range. Within 1.5 eV of the Fermi level it is lowest (0.38) at +1.05 eV."]}, "run_times": {"this_property": ["Our DFT code, r²SCAN single point with density of states (12 atoms, 8×8×8 k-mesh, 14×14×14 k-mesh for the density of states): 63 s on 16 vCPUs (AMD EPYC)."]}}